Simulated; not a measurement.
{"formula": "K2MgSi4O10", "space_group": "P-1", "property": "refractive index and optical absorption", "method": {"name": "r²SCAN by independent particles, moved to HSE06's gap, without excitons, local fields, phonons or spin–orbit coupling", "program": "dft", "known_error": "In our tests on 54 crystals with direct gaps over 1.2 eV, it missed the refractive index measured below the gap by 3% on average, while Abbe numbers were about a quarter too high, and absorption near the edge was often only half the measured."}, "notes": ["The onsets share the error of HSE06's gap. In our tests on 19 crystals other than halides to which it gave over 6 eV, HSE06 missed the measured gap, mostly an edge of absorption, by 0.65 eV on average, and was usually too narrow.", "The remaining notes are on the crystal's structure and ground state.", "The gap in r²SCAN is typically 20 to 30% too narrow, by our tests."], "structure": {"cell": {"a": 7.111, "b": 8.207, "c": 9.93, "alpha": 105.16, "beta": 101.78, "gamma": 112.68}, "sites": [["K", "2i", 0.1778, 0.3113, 0.4974], ["K", "2i", 0.2345, 0.7321, 0.9172], ["Mg", "2i", 0.2392, 0.1866, 0.0888], ["Si", "2i", 0.1125, 0.8769, 0.2389], ["Si", "2i", 0.2759, 0.5984, 0.2862], ["Si", "2i", 0.3082, 0.1268, 0.7609], ["Si", "2i", 0.4285, 0.8135, 0.6308], ["O", "2i", 0.0764, 0.1255, 0.689], ["O", "2i", 0.0806, 0.926, 0.0941], ["O", "2i", 0.1123, 0.6702, 0.206], ["O", "2i", 0.176, 0.3756, 0.2113], ["O", "2i", 0.276, 0.9168, 0.6628], ["O", "2i", 0.2935, 0.6544, 0.4612], ["O", "2i", 0.342, 0.0338, 0.3725], ["O", "2i", 0.3688, 0.1667, 0.9317], ["O", "2i", 0.4694, 0.718, 0.7446], ["O", "2i", 0.4824, 0.2849, 0.7179]], "relaxed_in": "r²SCAN", "starting_structure": "a guess, made by putting other elements into another crystal's structure, and relaxing or resizing it with learned potentials"}, "values": {"refractive_index_at_long_wavelengths": 1.52, "electronic_permittivity": 2.31, "refractive_index_at_589_nm": 1.53, "birefringence_at_long_wavelengths": 0.008, "birefringence_at_589_nm": 0.008, "abbe_number": 77, "onset_of_direct_absorption_at_1_per_μm_eV": 6.68, "onset_above_band_gap_eV": 0.52, "onset_of_direct_absorption_at_10_per_μm_eV": 8.36, "direct_absorption_at_589_nm_per_μm": 0, "efficiency_of_an_ideal_solar_cell_0.5_μm_thick_by_direct_absorption_percent": 0.0}, "ground_state": {"method": "r²SCAN", "program": "dft", "energy_above_hull_meV_per_atom": 0, "magnetic_order": "none"}, "notes_on_the_results": {"notes": ["Every transition is moved up by 1.12 eV, which makes the least direct gap 6.21 eV, as in HSE06. The band gap in HSE06 is 6.16 eV, and without phonons nothing is absorbed between the two.", "The transition across r²SCAN's least direct gap, at Γ, is weak: its Kane energy 2|p|²/m is 0.19 eV, as a mean over polarisations. The first transition at that point whose mean Kane energy is 1 eV or more lies 1.69 eV higher.", "Direct absorption that is under 1 per μm, but can still matter in a thick piece, begins at the least direct gap of 6.21 eV.", "Some polarisation reaches 1 per μm at 6.54 eV, and at 7.07 eV all of them do, a spread of 0.53 eV. The first polarisation lies at 8° from a and the last at 34° from b, 78° apart.", "Up to 13 eV, the mean ε₂, smoothed by 0.1 eV, has a peak of 2.3 at 12.1 eV."]}, "run_times": {"this_property": ["HSE06 single point with band energies (34 atoms, 18 k-points, bands at 6 k-points): 45 s on 16 vCPUs (Intel Xeon).", "r²SCAN single point with independent-particle optics (34 atoms, 48 k-points, 207 bands, k·p interpolation between the k-points): 83 s on 16 vCPUs (Intel Xeon).", "r²SCAN single point with independent-particle optics (34 atoms, 48 k-points, 1 k-point for the optics, 65 empty bands): 43 s on 16 vCPUs (Intel Xeon).", "Together these used 46 vCPU-minutes."]}}